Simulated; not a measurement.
{"formula": "Nb5Ga2Ge", "space_group": "I4/mcm", "property": "plasma frequency and Fermi velocity", "method": {"name": "r²SCAN", "program": "The DFT code and BoltzTraP2 26.3.1", "known_error": "In our tests on 28 metals, its plasma frequencies missed the measured ones by 13% in the median and were mostly too high, most of all in the magnets Fe and FeSn, at 1.7 and 2.6 times the measured."}, "notes": ["BoltzTraP2 interpolated the bands from 1380 irreducible k-points. The sums over the Fermi surface are at 300 K, without spin–orbit coupling. The plasma frequency is Drude's, unscreened. All electrons are taken to have one mean free path λ, which isn't calculated. Correlations that make electrons heavier are left out."], "caution": "The crystal's structure or ground state is in some doubt; see the notes after the results.", "structure": {"cell": {"a": 10.282, "c": 5.08}, "sites": [["Nb", "4b", 0, 0.5, 0.25], ["Nb", "16k", 0.0749, 0.2206, 0], ["Ga", "8h", 0.1659, 0.6659, 0], ["Ge", "4a", 0, 0, 0.25]], "relaxed_in": "r²SCAN", "starting_structure": "a calculated one, made by putting other elements into a structure from the Materials Project or the Crystallography Open Database and relaxing it with the learned potential PET-OMat"}, "values": {"plasma_frequency_eV": 2.95, "rms_fermi_velocity_1e5_m_per_s": 2.71, "resistivity_times_mean_free_path_1e-16_ohm_m2": 17.1, "lowest_plasma_frequency_eV": 2.33, "highest_plasma_frequency_eV": 3.92, "resistivity_times_mean_free_path_along_best_axis_1e-16_ohm_m2": 10.8, "resistivity_times_mean_free_path_along_worst_axis_1e-16_ohm_m2": 24.1}, "ground_state": {"method": "r²SCAN", "program": "dft", "energy_above_hull_meV_per_atom": 32, "magnetic_order": "none"}, "notes_on_the_results": {"notes": ["The plasma frequency is 2.33 eV in the ab plane and 3.92 along c, with a root mean square of 2.95. On their own k-mesh, these sums have 0.76 states per eV and atom at the Fermi level.", "The resistivity times λ is 24.1 × 10⁻¹⁶ Ω m² in the ab plane and 10.8 along c, with a harmonic mean of 17.1.", "The remaining notes are on the crystal's structure and ground state.", "The crystal lies 32 meV per atom above another structure of this formula, one from Alexandria in space group I4/mcm too but with its atoms arranged differently."]}, "run_times": {"this_property": ["r²SCAN single point with band energies, 10 runs (16 atoms, 160 k-points): from 11 s (bands at 42 k-points) to 68 s (bands at 320 k-points) on 16 vCPUs (Intel Xeon), summing to 6.7 min.", "BoltzTraP2, band interpolation and Boltzmann transport, 5 runs (16 atoms): from 3 s (7 bands, 42 irreducible k-points) to 16 s (9 bands, 1,380 irreducible k-points) on 4 vCPUs (AMD EPYC), summing to 33 s.", "Together these used 1.8 vCPU-hours."]}}